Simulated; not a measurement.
{"formula": "LaAu4Sn12", "space_group": "Im-3", "property": "Mössbauer parameters", "of": {"nucleus": "197Au"}, "method": {"name": "r²SCAN", "program": "dft", "known_error": "Those of linear gold(I) were 11 to 38% too small, and those of square-planar gold(III) up to 1.9 mm/s off, most of all where the measured one is near zero."}, "notes": ["Spin–orbit coupling is left out, which can move the gradients at and beside Au and Sn. In our tests it moved some heavy elements' by next to nothing, and Bi's in Bi₂Se₃ by over half.", "The line was fitted to shifts from −1.47 to +2.45 mm/s, so one outside that range may be further off.", "The remaining notes are on the crystal's structure and ground state.", "r²SCAN puts grey tin, the reference for Sn, about 0.1 eV per atom too far below white tin, the metal (against the real difference in Mehl et al., arXiv:2010.07168). So a metal's formation energy can be about 0.1 eV too high for each Sn atom, as our fit to measured intermetallics also finds, with a wide scatter. That changes its energy above the hull only where elemental Sn is a competing phase."], "values": {"sites": {"Au": {"isomer_shift_mm_per_s": null, "quadrupole_splitting_mm_per_s": 0.9, "Vzz_1e21_V_per_m2": 8.48, "asymmetry": 0, "Vzz_axis": "along ⟨111⟩"}}}, "structure": {"cell": {"a": 9.604}, "sites": [["La", "2a", 0, 0, 0], ["Au", "8c", 0.25, 0.25, 0.25], ["Sn", "24g", 0, 0.1543, 0.3488]], "relaxed_in": "r²SCAN", "starting_structure": "a calculated one from the Alexandria database"}, "ground_state": {"method": "r²SCAN", "program": "dft", "energy_above_hull_meV_per_atom": 22, "magnetic_order": "none"}, "notes_on_the_results": {"notes": ["The parameters are for atoms at rest. Velocities are for the γ ray of 77.3 keV. The splitting has the sign of eQVzz, for the ground level's tabulated quadrupole moment Q of +547 mb (Stone, IAEA, INDC(NDS)-0833, 2021).", "At Au the isomer shift comes out as +3.48 mm/s.", "By Löwdin's projections in the DFT code, Au's d orbitals hold 9.53 electrons, and dxy + dx²−y² − (dxz + dyz)/2 − dz² is −0.04, with z along the axis of Vzz. These counts move charge from anions to cations, so they compare only between sites with like neighbours, and to about 0.03 electron. A positive imbalance makes Vzz more positive, but uneven p orbitals, which aren't counted, often outweigh it.", "The isomer shift is against a source in Pt, from the density at the nucleus by a straight line that is fitted to the measured shifts of 12 sites. It misses those by nearly a fifth of their range, so the shift isn't given as a value."]}, "run_times": {"this_property": ["r²SCAN single point with electric field gradients (17 atoms, 8×8×8 k-mesh): 87 s on 4 vCPUs (Intel Xeon).", "r²SCAN single point with electric field gradients on a coarser k-mesh as a check (17 atoms, 6×6×6 k-mesh): 58 s on 4 vCPUs (Intel Xeon).", "r²SCAN single point (17 atoms, 6×6×6 k-mesh): 1.9 min on 4 vCPUs (Intel Xeon).", "Together these used 17 vCPU-minutes."]}}